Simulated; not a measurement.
{"formula": "Gd3MnB7", "space_group": "Cmcm", "property": "Bader charges", "method": {"name": "r²SCAN, with Bader's analysis of the density", "program": "our DFT code", "known_error": "In our tests on over 100 crystals, our DFT code's and VASP's mean charges of an element differed by 0.01 e in the median, and by about 0.3 e at most, in perchlorates, where our DFT code's match a calculation with all the electrons."}, "notes": ["Sites are numbered by element in the order of the structure's list, and are given only where an element's atoms differ by 0.05 e or more.", "A Bader charge is not an oxidation state: in a salt it's usually smaller, and in an alloy it also counts how the atoms share the space.", "Our own script averages the atoms' charges, and gives any maximum of the density on a bond between two like atoms of a non-metal or metalloid to those atoms.", "Electrons between the atoms, as in an electride, count as an atom's unless the density has a maximum there.", "The remaining notes are on the crystal's structure and ground state.", "r²SCAN can give a metal moments that are too large, or that the real one lacks, and can choose the wrong order."], "structure": {"cell": {"a": 3.424, "b": 16.007, "c": 9.43}, "sites": [["Gd", "4c", 0, 0.244, 0.25], ["Gd", "8f", 0, 0.1049, 0.5621], ["Mn", "4c", 0, 0.0554, 0.25], ["B", "4c", 0, 0.4633, 0.25], ["B", "8f", 0, 0.2733, 0.5301], ["B", "8f", 0, 0.3689, 0.6527], ["B", "8f", 0, 0.4769, 0.5989]], "relaxed_in": "r²SCAN", "starting_structure": "a calculated one from the Materials Project"}, "values": {"mean_charges_e": {"Gd": 1.44, "Mn": 0.67, "B": -0.71}, "charges_of_unlike_sites_e": {"Gd1": 1.4, "Gd2": 1.47, "B1": -0.94, "B2": -0.78, "B3": -0.61, "B4": -0.64}, "mean_basin_volumes_Å3": {"Gd": 15.7, "Mn": 10.0, "B": 10.3}}, "ground_state": {"method": "r²SCAN", "program": "our DFT code", "energy_above_hull_meV_per_atom": 13, "magnetic_order": "ferrimagnetic"}, "run_times": {"this_property": ["Our DFT code, r²SCAN single point with Bader charges (22 atoms, 432 k-points, spin-polarised): 94 s on 16 vCPUs (AMD EPYC)."]}}